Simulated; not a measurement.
{"formula": "Mn2SiS4", "space_group": "Pnma", "property": "band gap and magnetic moments under pressure", "method": {"name": "r²SCAN, from cells of slightly less and more volume with the shape and atoms relaxed, at 0 K", "program": "dft", "known_error": "In our tests of r²SCAN on nine mostly stiff crystals without moments, the gap's dE/d ln V was on average 1.0 eV from the measured one and its dE/dP 7 meV per GPa, though a soft crystal's error per GPa can be many times that, and those tests say nothing of a magnet's slopes."}, "notes": ["The remaining notes are on the crystal's structure and ground state.", "r²SCAN can choose the wrong magnetic order, or give one to a crystal that really has none."], "caution": "The crystal's structure or ground state is in some doubt; see the notes after the results.", "values": {"gap_slope_with_pressure_meV_per_GPa": -57.1, "gap_slope_with_log_volume_eV": 3.46, "least_direct_gap_slope_with_log_volume_eV": 3.46, "log_moment_slope_with_log_volume": 0.17, "hydrostatic_bulk_modulus_GPa": 60.6}, "structure": {"cell": {"a": 12.618, "b": 7.379, "c": 5.921}, "sites": [["Mn", "4a", 0, 0, 0], ["Mn", "4c", 0.2293, 0.25, 0.4904], ["Si", "4c", 0.4102, 0.25, 0.9074], ["S", "4c", 0.0663, 0.25, 0.7373], ["S", "4c", 0.4075, 0.25, 0.2629], ["S", "8d", 0.1669, 0.5225, 0.2538]], "relaxed_in": "r²SCAN", "starting_structure": "a measured one from the Crystallography Open Database"}, "ground_state": {"method": "r²SCAN", "program": "dft", "energy_above_hull_meV_per_atom": 0, "band_gap_eV": 1.43, "magnetic_order": "antiferromagnetic"}, "notes_on_the_results": {"notes": ["With 2% less and more volume (steps of 0.02 in ln V), and the shape and atoms relaxed, in the same magnetic order, the pressure changes by +1.26 and −1.16 GPa, which is a bulk modulus of 60.6 GPa. Each 1% of volume changes a by 0.39%, b by 0.39% and c by 0.22%.", "The r²SCAN gap changes by −72 meV when squeezed and by +67 meV when stretched, so dE/d ln V is 3.46 eV and dE/dP is −57.1 meV per GPa.", "The gap stays direct, so the least direct gap has nearly the same slope.", "The integral of the spin density's size, which is 1.37 μB per atom, changes by −0.36% when squeezed and by +0.33% when stretched, so d ln m/d ln V is 0.17.", "The remaining notes are on the crystal's structure and ground state.", "Without a U, the gap in r²SCAN of a compound with moments on an open d shell can be several times too narrow."]}, "run_times": {"this_property": ["r²SCAN relaxation in a fixed cell, 6 runs (28 atoms, 105 k-points, spin-polarised): from 43 s (1 step) to 2.8 min (4 steps) on 16 vCPUs, summing to 8.4 min.", "r²SCAN single point with band energies, 3 runs (28 atoms, 105 k-points, bands at 38 k-points, spin-polarised): 37 to 43 s each on 16 vCPUs (AMD EPYC), summing to 2.0 min.", "Together these used 2.8 vCPU-hours."]}}